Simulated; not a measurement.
{"formula": "Sr3CoNb2O9", "space_group": "C2/m", "property": "altermagnetism and spin splitting", "method": {"name": "r²SCAN+U (U = 2.3 eV on Co)", "program": "dft", "known_error": "Its classing of a given order agreed with a second analysis for all 137 antiferromagnets in our tests, so it is as sure as the calculated order and structure."}, "notes": ["These values belong to the calculated collinear order, which may well not be the real one, and another order would have others.", "The remaining notes are on the crystal's structure and ground state.", "In our tests on oxides, the gap in r²SCAN with a U missed measured ones by 0.5 eV on average, and was about as often too wide as too narrow.", "r²SCAN+U can choose the wrong magnetic order, or give one to a crystal that really has none.", "With a U, an order of the d orbitals can distort a crystal far more than it really does."], "structure": {"cell": {"a": 9.822, "b": 5.665, "c": 6.966, "beta": 90.09}, "sites": [["Sr", "2a", 0, 0, 0], ["Sr", "4i", 0.3358, 0, 0.3347], ["Co", "2c", 0, 0, 0.5], ["Nb", "4i", 0.3326, 0, 0.8207], ["O", "2b", 0, 0.5, 0], ["O", "4e", 0.25, 0.25, 0], ["O", "4i", 0.1679, 0, 0.6758], ["O", "8j", 0.0854, 0.2553, 0.328]], "relaxed_in": "r²SCAN+U (U = 2.3 eV on Co)", "starting_structure": "a calculated one from the Alexandria database"}, "values": {"is_altermagnet": false, "largest_spin_moment_within_a_sphere_μB": 2.61}, "ground_state": {"method": "r²SCAN+U", "program": "dft", "energy_above_hull_meV_per_atom": 0, "magnetic_order": "antiferromagnetic"}, "notes_on_the_results": {"notes": ["In the calculated order, spins are opposed in 2/3 of the Co–Co pairs at 5.67 Å and in none at 6.97 Å. The real crystal's pattern can be another.", "It isn't an altermagnet, since a translation takes one spin's atoms to the other's, which makes the two spins' bands the same at every k-point. None of the orders that were searched is one.", "The remaining notes are on the crystal's structure and ground state.", "The crystal's structure is within 0.1 Å of space group P-3m1.", "The crystal's relaxation began in space group P-3m1 with 15 atoms in the primitive cell, and didn't keep that symmetry."]}}